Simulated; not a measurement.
{"formula": "La12Co5Al", "space_group": "C2/m", "property": "relaxed structure and formation energy", "method": {"name": "r²SCAN", "program": "dft", "known_error": "On magnetic metals in our tests, it missed measured formation enthalpies by 0.08 eV per atom and volumes by 2% on average. Its competing phases and elements may have used any of our builds. Put on one zero, their energies agreed within 0.13 meV per atom in nine of ten, but about one magnetic run in fifty ended in another state."}, "notes": ["A learned potential took the relaxation's first steps, and DFT finished it. No distortion of lower symmetry was looked for, except any that an order of spins or orbitals brings, so the crystal may be unstable against one.", "The hull is built from a list of measured and predicted phases of these elements, in the same method. Most of those were relaxed by a learned potential and then loosely by DFT, which in a few left the potential's cell as it was.", "In our tests the cohesive energies of 22 transition metals missed by 0.4 eV per atom on average, and a compound carries its elements' errors in proportion.", "The states at the Fermi level are averaged over about 0.1 eV.", "A label such as La1 counts that element's sites, in the structure's order.", "The formation energy is relative to double hcp La, ferromagnetic fcc Co (lower in r²SCAN than its usual form) and fcc Al.", "r²SCAN puts the magnetic metals Cr, Fe and Co too low in energy beside many of their compounds, so one that has been made can seem unstable, most of all where that element is among its competing phases. In our tests, the formation energies of CoSb, Co₂P, Zr₂Co, HfCo₂, FeGe, FeSi and Cr₃Si lay about 0.1 to 0.2 eV per atom above measured ones, but those of Pt's alloys with Cr or Fe (CrPt₃, FePt, FePt₃ and Fe₃Pt) lay about as far below.", "r²SCAN can give a metal moments that are too large, or that the real one lacks, and can choose the wrong order."], "caution": "Some of these results are doubtful; see the notes after them.", "structure": {"cell": {"a": 13.93, "b": 9.996, "c": 9.597, "beta": 131.42}, "sites": [["La", "4i", 0.3111, 0, 0.6234], ["La", "4i", 0.3535, 0, 0.0299], ["La", "8j", 0.0031, 0.1738, 0.6987], ["La", "8j", 0.213, 0.1891, 0.207], ["Co", "2a", 0, 0, 0], ["Co", "4g", 0, 0.307, 0], ["Co", "4i", 0.1417, 0, 0.6328], ["Al", "2d", 0, 0.5, 0.5]], "relaxed_in": "r²SCAN", "before_relaxation": {"source": "a calculated one from the Alexandria database", "space_group": "Immm", "cell": {"a": 9.719, "b": 10.021, "c": 10.297}, "sites": [["La", "8l", 0, 0.1846, 0.1979], ["La", "8m", 0.3123, 0, 0.3303], ["La", "8n", 0.3102, 0.1773, 0], ["Co", "2a", 0, 0, 0], ["Co", "4g", 0, 0.3532, 0], ["Co", "4j", 0.5, 0, 0.1325], ["Al", "2c", 0.5, 0.5, 0]]}}, "values": {"formation_energy_eV_per_atom": -0.062, "energy_above_hull_meV_per_atom": 45, "cohesive_energy_eV_per_atom": 4.2, "band_gap_eV": 0.0, "states_at_fermi_level_per_eV_per_atom": 0.73, "unenhanced_sommerfeld_coefficient_mJ_per_K2_per_mol_of_atoms": 1.71, "density_g_per_cm3": 6.59, "volume_Å3_per_atom": 27.83, "magnetic_order": "antiferromagnetic", "kind_of_order_is_decided_in_this_method": true, "net_moment_μB_per_formula_unit": 0.0, "dimensions_of_bonding": 3, "is_polar": false, "nearest_neighbours_Å": {"La–Co": 2.42, "La–Al": 3.51}, "neighbours": {"La1": "3 Co (1 at 2.42 and 2 at 3.33 Å), 10 La at 3.51 to 3.97 Å and 1 Al at 3.53 Å", "La2": "3 Co (1 at 2.89 and 2 at 2.96 Å), 8 La at 3.51 to 3.83 Å and 1 Al at 3.51 Å", "La3": "4 Co at 2.95 to 3.40 Å, 10 La at 3.47 to 4.05 Å and 1 Al at 3.76 Å", "La4": "2 Co at 2.52 and 2.92 Å (68° apart), 1 Al at 3.55 Å and 9 La at 3.59 to 3.90 Å [1 more Co at 3.46 Å]", "Co1": "8 La (4 at 2.92 and 4 at 3.40 Å) and 2 Co at 3.07 Å", "Co2": "8 La (2 at 2.52 and 6 at 2.96 to 3.33 Å, the nearest two 124° apart) and 1 Co at 3.07 Å", "Co3": "6 La (1 at 2.42 and 5 at 2.89 to 2.96 Å) and 1 Co at 2.96 Å", "Al": "12 La at 3.51 to 3.76 Å [icosahedron]"}, "lowest_mixture_of_other_formulas": [{"formula": "La4Co", "space_group": "I4_1/amd", "share_of_atoms": 0.741, "formation_energy_eV_per_atom": -0.05, "structure_is_from": "Alexandria"}, {"formula": "LaCo", "space_group": "P6_3/mmc", "share_of_atoms": 0.148, "formation_energy_eV_per_atom": -0.07, "structure_is_from": "our own calculations"}, {"formula": "CoAl", "space_group": "Pm-3m", "share_of_atoms": 0.111, "formation_energy_eV_per_atom": -0.537, "structure_is_from": "the Materials Project"}], "energy_above_that_mixture_meV_per_atom": 45}, "notes_on_the_results": {"notes": ["The crystal's relaxation began in space group Immm with 18 atoms in the primitive cell, and didn't keep that symmetry.", "Another structure of this formula, one from Alexandria in space group Immm, lies 1 meV per atom above the crystal, which counts as a tie, and has nearly the same volume.", "Against the structure on which the magnetic orders were first compared, the lowest one's relaxation strains the crystal by up to 1.9% and shifts atoms by up to 0.24 Å."]}, "run_times": {"relaxation_and_ground_state": ["The learned potential PET-OMat, first guess at the structure, which DFT may not use (18 atoms): 10 s on 4 vCPUs (Intel Xeon).", "r²SCAN single point (18 atoms, 3×3×3 k-mesh, spin-polarised): 14 min on 4 vCPUs (AMD EPYC).", "r²SCAN relaxation, 2 runs (spin-polarised): 2.0 min (18 atoms, 96 k-points, 10 steps) and 2.7 min (36 atoms, 48 k-points, 9 steps) on 16 vCPUs (AMD EPYC).", "r²SCAN single point (18 atoms, 96 k-points, light settings): 29 s on 4 vCPUs (AMD EPYC).", "r²SCAN single point, 28 runs (spin-polarised): from 25 s (18 atoms, 96 k-points, light settings) to 87 s (36 atoms, 96 k-points) on 16 vCPUs, summing to 24 min.", "r²SCAN single point with band energies (36 atoms, 96 k-points, bands at 73 k-points, spin-polarised): 3.6 min on 16 vCPUs (AMD EPYC).", "Together these used 9.6 vCPU-hours."]}}